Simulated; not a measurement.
{"formula": "La8RuAg2C", "space_group": "P-1", "property": "orbital make-up of the electronic states", "method": {"name": "r²SCAN, with Löwdin's projections of the states", "program": "our DFT code", "known_error": "In our tests on 61 crystals, our DFT code and VASP agreed within 0.05 eV on a centre and 1 point on a share nine times in ten, but another choice of orbitals often changes a share by 10 to 60% of itself, and typically moves a centre by 0.1 eV, or by 0.3 for an early metal's d and 0.7 for a metal's p."}, "notes": ["Our DFT code projects the states on free atoms' orbitals, made orthogonal by Löwdin's method, and our own script averages over energy, so counts and shares are approximate.", "A shell's centre is the mean energy of the middle 80% of its filled states, over all its element's atoms, and its marks are the means around their 10% and 90% points. Its count includes its share of the bonds, so a formally empty shell has one too.", "Energies are from the Fermi level, and states are counted down to −12 eV, or −17 for La 5d and C 2p. A shell may have gaps between its marks, so its centre is a mean and needn't be a level. Weight in a distant band can pull a mark far out, and the centre too.", "Densities of states are of both spins, and are converged to about 5%, except beside narrow peaks and in dips. Those at the Fermi level are averaged over about 0.1 eV, so beside a steep edge they take in its tail.", "The rest of the states lies in shells that aren't named, such as most elements' outer s, or in no orbital, as between the atoms. Most metals' empty p shells aren't projected on, so their neighbours' counts and shares take in part of that weight.", "The d shell of La is wide enough to take in part of the neighbours' states, so its weight in the filled states and at the Fermi level can be too high.", "The f shell of La is empty in the free atom, so its count is mixed in from other states, and its weight in the filled states and at the Fermi level depends much on the projection.", "The remaining notes are on the crystal's structure and ground state.", "r²SCAN can give a metal moments that are too large, or that the real one lacks, and can choose the wrong order."], "values": {"filled_shells": {"La 5d": {"electrons_per_atom": 2.1, "centre_eV": -1.38, "lower_mark_eV": -3.7, "upper_mark_eV": -0.2}, "La 4f": {"electrons_per_atom": 0.1, "centre_eV": -1.37, "lower_mark_eV": -3.3, "upper_mark_eV": -0.2}, "Ru 4d": {"electrons_per_atom": 7.4, "centre_eV": -2.34, "lower_mark_eV": -2.7, "upper_mark_eV": -1.6}, "Ag 4d": {"electrons_per_atom": 9.7, "centre_eV": -4.94, "lower_mark_eV": -5.1, "upper_mark_eV": -4.8}, "C 2p": {"electrons_per_atom": 3.1, "centre_eV": -1.81, "lower_mark_eV": -2.5, "upper_mark_eV": -0.8}}, "states_at_the_fermi_level_per_eV_per_atom": 0.88, "mean_states_per_eV_per_atom_in_ranges_from_the_fermi_level": {"−1.5 to 0 eV": 0.81, "−0.3 to 0 eV": 0.89, "0 to 0.3 eV": 0.93, "0 to 1.5 eV": 1.21}, "shares_at_the_fermi_level_percent": {"La 5d": 73, "La 4f": 6, "Ru 4d": 2, "C 2p": 2, "Ag 4d": 1, "the rest": 15}, "states_at_the_fermi_level_per_eV_per_atom_of_its_element": {"La 5d": 0.97, "La 4f": 0.081, "Ru 4d": 0.22, "Ag 4d": 0.064, "C 2p": 0.2}}, "structure": {"cell": {"a": 6.918, "b": 7.432, "c": 7.843, "alpha": 105.42, "beta": 106.38, "gamma": 92.46}, "sites": [["La", "2i", 0.1748, 0.6926, 0.4704], ["La", "2i", 0.1809, 0.6624, 0.9575], ["La", "2i", 0.253, 0.1491, 0.8375], ["La", "2i", 0.2523, 0.1518, 0.3603], ["Ru", "1a", 0, 0, 0], ["Ag", "2i", 0.4994, 0.4999, 0.259], ["C", "1b", 0, 0, 0.5]], "relaxed_in": "r²SCAN", "starting_structure": "a calculated one from the Alexandria database"}, "ground_state": {"method": "r²SCAN", "program": "our DFT code", "energy_above_hull_meV_per_atom": 53, "magnetic_order": "ferromagnetic", "kind_of_order_is_decided_in_this_method": false}, "notes_on_the_results": {"notes": ["Within 1.5 eV of the Fermi level the density of states, per eV and atom and averaged over about 0.1 eV, is highest (1.86) at the upper end of that range. Within 1.5 eV of the Fermi level it is lowest (0.52) at −1.35 eV."]}, "run_times": {"this_property": ["Our DFT code, r²SCAN single point with density of states, 2 runs (12 atoms, 150 k-points, 900-point k-mesh for the density of states, spin-polarised): 4.6 to 5.2 min each on 16 vCPUs (AMD EPYC)."]}}